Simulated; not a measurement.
{"step": "CH3NHCH* → CH3NHC* + H*", "face": "CoSi₂(111)", "about": "Part of a network of reactions for the thermal atomic layer deposition of CoSi2 on itself. The slab was cut from the crystal at rev-vdW-DF2's lattice (a = 5.349 Å), and is 10.7 Å thick, with its lowest 50% of atoms held and Si outermost. In rev-vdW-DF2 it had the lowest surface energy of 18 endings of 9 low-index faces that aren't polar, each in its smallest cell, at chemical potentials midway between those of the film's equilibria with its two neighbouring solids. In rev-vdW-DF2's tests of this slab with Cl, CO and an adatom, a finer k-mesh than the energies' moved an energy of adsorption by up to 0.02 eV (1.6%), a wider cell (where the site was the same) by 0.01 eV (1.2%), and more held layers by 0.09 eV (7.5%), where the percentages are of those energies' mean size.", "method": "Plane-wave PAW DFT in our DFT code. rev-vdW-DF2 made the structures and vibrations, from starts that learned potentials proposed, and r²SCAN+rVV10, optB88-vdW and RPBE are single points on those structures. optB88-vdW is close kin to rev-vdW-DF2, so their agreement shows little, and RPBE has no dispersion, so it binds large fragments too weakly. A star marks what is adsorbed. Each fragment is alone in its cell on a clean face, where a film that grows is crowded and rough. Energies are electronic, with no zero-point energy unless they say so. The slab is Co36Si72, with its lowest 54 atoms held, in a cell of 1.12 nm² by 27.5 Å, with a dipole correction. Its k-mesh is 2×2 shifted for structures and 3×3 shifted for energies, which are extrapolated from a Gaussian smearing of 0.2 eV. Each energy had a search for lower electronic states. rev-vdW-DF2's also tested for a magnet, and the other methods have spin only where it found one. Wavenumbers are with the slab held still, so by the reduced mass the stretch of a bond to one of its atoms is too low, by up to about half where that atom is much the lighter. Reactants and products are each at their lowest found, and apart, from runs that aren't among those timed here. Atoms count as bonded within 1.22 times the sum of their covalent radii plus 0.1 Å, and hollows of different stacking aren't told apart.", "search": "The learned potential PET-MAD began 18 scans and 40 guesses with the bonds half made, and refined the lowest, which it also tried at 24 other places. Another learned potential climbed from 32 copies of the lowest tops. DFT tried 3 of the lowest paths, and a lower one may exist. Moves between sites and conformers are taken to be faster than the step. One calculator jumped between all these structures, which is the likely cause of any warning on its trajectory's energy.", "known_errors": ["Against 15 barriers of small molecules on Ru, Rh, Ir and NiAl, derived from measurements (three are those of functionals that match molecular beams, one of them RPBE), the mean absolute error was 0.41 eV (46% of the mean size) in rev-vdW-DF2, 0.50 (55%) in r²SCAN+rVV10, 0.35 (39%) in optB88-vdW and 0.16 (18%) in RPBE. On average rev-vdW-DF2 put the 7 from the gas 0.56 eV (77%) too low, the 5 splittings on the surface 0.29 eV (31%) too low and the 3 recombinations 0.28 eV (22%) too high. In rev-vdW-DF2, 29 differences between them of over 0.2 eV (0.87 on average) were 58% off, and 86% had the right sign. So rev-vdW-DF2 missed our pass mark (0.2 eV and 25%, with differences under 50% off and 85% right in sign). RPBE met it. Trends between faces are barely tested. No measured case had a halogen, a precursor or a large ligand, or was on Mo or a silicide.", "A random 162 steps were searched again on PET-MAD alone, about three times as hard and from another seed. In rev-vdW-DF2 its top was over 0.1 eV lower (about 14% of a typical barrier) in 24, and that much higher in 11. Only 10 of the lower ones were converged saddles that lead to the products, and those were at most 0.5 eV lower.", "As a test of the program alone, VASP made r²SCAN+rVV10 single points on the same structures for 1099 steps of smaller fragments without spin. Its barriers differed from our DFT code's by a mean 0.004 eV (0.6% of their mean size), and by at most 0.03."], "outcome": "The top is a saddle that was converged on DFT's forces, with a negative curvature along its mode. DFT relaxations from its two sides gave the structures before and after it. Those could stop at 0.05 eV/Å, so either may be a shelf and no true minimum.", "top_above_the_reactants_eV": {"rev-vdW-DF2": 0.91, "r²SCAN+rVV10": 0.85, "optB88-vdW": 0.97, "RPBE": 0.81, "range": "0.16 eV, 18% of their mean size (0.12 eV without RPBE)"}, "reaction_energy_eV": {"rev-vdW-DF2": 0.07, "r²SCAN+rVV10": -0.06, "optB88-vdW": 0.1, "RPBE": -0.05, "range": "0.16 eV, of values near zero (0.16 eV without RPBE)", "signs": "differ"}, "rates": {"about": "By transition-state theory, at kT/h over the highest in free energy of the top and the two sides, with no tunnelling, diffusion or count of equivalent paths. Where two fragments meet, a constant is per site, and is to be multiplied by both coverages. The adsorbate's atoms vibrate harmonically on a rigid slab, with imaginary modes and those under 50 cm⁻¹ raised to that, which understates the entropy of what is loosely bound.", "°C": [200, 300, 400], "forward": {"rev-vdW-DF2_zero_point_change_to_the_top_eV": -0.16, "rev-vdW-DF2_prefactor_over_the_top_at_300_°C_per_s": "5.8e+13", "log10_rate_constant_per_s": {"rev-vdW-DF2": [5.6, 7.1, 8.2], "r²SCAN+rVV10": [6.3, 7.7, 8.7], "optB88-vdW": [5.0, 6.6, 7.8], "RPBE": [6.7, 8.0, 9.0], "range": [1.7, 1.4, 1.2], "range_without_RPBE": [1.3, 1.1, 0.9]}}, "backward": {"rev-vdW-DF2_zero_point_change_to_the_top_eV": -0.03, "rev-vdW-DF2_prefactor_over_the_top_at_300_°C_per_s": "8.5e+12", "log10_rate_constant_per_s": {"rev-vdW-DF2": [4.3, 5.8, 6.9], "r²SCAN+rVV10": [3.6, 5.2, 6.4], "optB88-vdW": [4.0, 5.6, 6.7], "RPBE": [4.1, 5.7, 6.8], "range": [0.7, 0.6, 0.5], "range_without_RPBE": [0.7, 0.6, 0.5]}}}, "in_rev-vdW-DF2": {"apart": {"CH3NHCH*": "C to 1 Co and 1 Si; N to 1 Si", "CH3NHC*": "C to 1 Co and 1 Si", "H*": "H to 1 Co and 1 Si"}, "along_the_path": {"before": {"eV_against_the_top_on_the_structures_mesh": -0.82, "parting_C1–H2_Å": 1.1, "bonded": "C to 1 Si"}, "top": {"eV_against_the_top_on_the_structures_mesh": 0.0, "parting_C1–H2_Å": 1.44, "bonded": "C to 1 Co and 1 Si; H to 1 Co"}, "after": {"eV_against_the_top_on_the_structures_mesh": -0.23, "parting_C1–H2_Å": 2.14, "bonded": "C to 1 Co and 1 Si; H to 1 Co and 1 Si"}}, "at_the_top": {"bonds_to_the_slab_Å": {"C1–Si(s)": [1.84], "C1–Co(s)": [1.89], "H2–Co(s)": [1.56]}, "own_bonds_Å": {"C1–N3": 1.32, "N3–H4": 1.03, "N3–C5": 1.46, "C5–H6": 1.1, "C5–H7": 1.1, "C5–H8": 1.1}, "bader_charge_e": -0.59, "bader_charges_e": {"C1": -0.25, "H2": -0.06, "N3": -1.12, "H4": 0.39, "C5": 0.34, "H6": 0.03, "H7": 0.04, "H8": 0.05}, "work_function_eV": {"clean": 5.15, "with_it": 3.99}, "d_band_centre_of_the_bonded_atoms_when_clean_eV": -1.26, "largest_move_of_a_slab_atom_Å": 0.3, "wavenumbers_cm-1": "641i 62 70 115 180 281 400 468 525 626 677 993 1093 1139 1359 1409 1426 1437 1512 1784 2934 3011 3052 3329", "structure_Å": "C1 0.00 0.00 1.21; H2 0.60 1.30 1.06; N3 0.37 -0.39 2.42; H4 1.33 -0.18 2.73; C5 -0.40 -1.31 3.25; H6 -0.07 -1.22 4.29; H7 -0.26 -2.35 2.90; H8 -1.47 -1.05 3.17; Co(s) 0.73 0.72 -0.38; Si(s) -1.37 -0.46 0.07"}}, "run_times": ["a search for a fragment's poses with the learned potential PET-MAD (116 atoms): 798 s on 16 vCPUs (Intel Xeon).", "a search for a step's saddles with the learned potential PET-MAD (116 atoms): 1,025 s on 16 vCPUs (AMD EPYC).", "rev-vdW-DF2 search for a saddle and its ends in our DFT code, with the learned potential PET-MAD choosing the steps, 2 runs (116 atoms): 566 to 576 s each on 16 vCPUs (AMD EPYC).", "rev-vdW-DF2 relaxation of a slab in our DFT code (108 atoms): 32 s on 16 vCPUs (AMD EPYC).", "rev-vdW-DF2 single point on a slab in our DFT code, with a search for lower electronic states, 3 runs (108 to 116 atoms): 19 to 403 s each on 16 vCPUs (AMD EPYC, Intel Xeon).", "r²SCAN+rVV10 single point on a slab in our DFT code, with a search for lower electronic states, 2 runs (108 to 116 atoms): 115 to 153 s each on 16 vCPUs (AMD EPYC).", "optB88-vdW single point on a slab in our DFT code, with a search for lower electronic states, 2 runs (108 to 116 atoms): 45 to 51 s each on 16 vCPUs (AMD EPYC).", "RPBE single point on a slab in our DFT code, with a search for lower electronic states, 2 runs (108 to 116 atoms): 34 to 44 s each on 16 vCPUs (AMD EPYC).", "searches for saddles and their ends with a learned potential, and not DFT (116 atoms): 23 s on one shared H100.", "rev-vdW-DF2 force constants of an adsorbate by finite differences in our DFT code, 2 runs (116 atoms): 373 to 1,398 s each on 16 vCPUs (AMD EPYC, Intel Xeon)."]}